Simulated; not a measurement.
{"formula": "CsLiI2", "space_group": "Cmc2_1", "property": "orbital make-up of the electronic states", "method": {"name": "r²SCAN+rVV10, with Löwdin's projections of the states", "program": "our DFT code", "known_error": "In our tests on 61 crystals, our DFT code and VASP agreed within 0.05 eV on a centre and 1 point on a share nine times in ten, but another choice of orbitals often changes a share by 10 to 60% of itself, and typically moves a centre by 0.1 eV, or by 0.3 for an early metal's d and 0.7 for a metal's p."}, "notes": ["Our DFT code projects the states on free atoms' orbitals, made orthogonal by Löwdin's method, and our own script averages over energy, so counts and shares are approximate.", "A shell's centre is the mean energy of the middle 80% of its filled states, over all its element's atoms, and its marks are the means around their 10% and 90% points. Its count includes its share of the bonds, so a formally empty shell has one too.", "Energies are from the valence-band top, and states are counted down to −17 eV. A shell may have gaps between its marks, so its centre is a mean and needn't be a level. Weight in a distant band can pull a mark far out, and the centre too.", "The shares of the highest filled and the lowest empty state are means over any states that are degenerate with them. Those within 0.3 eV can differ, since a flatter band nearby can outweigh that state.", "The empty d shell of Cs isn't projected on, so the other atoms' shares take in part of that weight.", "These states are calculated without spin–orbit coupling, which would split Cs 5p and I 5p.", "The remaining notes are on the crystal's structure and ground state.", "The gap of a halide in r²SCAN+rVV10 is typically 25 to 35% too narrow, by our tests.", "With spin–orbit coupling a gap in r²SCAN+rVV10 is usually too narrow, so it needn't be nearer the real one than the gap without."], "caution": "Some of these results are doubtful; see the notes after them.", "structure": {"cell": {"a": 4.597, "b": 20.407, "c": 13.454}, "sites": [["Cs", "4a", 0, 0.012, 0], ["Cs", "4a", 0, 0.1562, 0.2798], ["Li", "4a", 0, 0.2229, 0.9802], ["Li", "4a", 0, 0.3718, 0.2147], ["I", "4a", 0, 0.1898, 0.7828], ["I", "4a", 0, 0.3373, 0.549], ["I", "4a", 0, 0.3559, 0.0093], ["I", "4a", 0, 0.5018, 0.2578]], "relaxed_in": "r²SCAN+rVV10", "starting_structure": "a calculated one from the Materials Project"}, "values": {"filled_shells": {"Cs 5p": {"electrons_per_atom": 6.0, "centre_eV": -7.36, "lower_mark_eV": -7.5, "upper_mark_eV": -7.2}, "I 5p": {"electrons_per_atom": 5.7, "centre_eV": -0.96, "lower_mark_eV": -1.9, "upper_mark_eV": -0.3}}, "shares_within_0.3_eV_of_the_valence_band_top_percent": {"I 5p": 98, "the rest": 2}, "shares_within_0.3_eV_of_the_conduction_band_bottom_percent": {"I 5p": 1, "the rest": 99}, "shares_of_the_highest_filled_state_percent": {"I 5p": 99, "the rest": 1}, "shares_of_the_lowest_empty_state_percent": {"the rest": 100}}, "ground_state": {"method": "r²SCAN+rVV10", "program": "our DFT code", "energy_above_hull_meV_per_atom": 4, "magnetic_order": "none"}, "notes_on_the_results": {"notes": ["The highest energy at which Cs 5p holds most of the states is −7.14 eV, and the next band begins 4.95 eV above that.", "The rest of the states lies in shells that aren't named, such as most elements' outer s, or in no orbital, as between the atoms. At the conduction-band bottom it is so large that the named shells are a poor description. Most metals' empty p shells aren't projected on, so their neighbours' counts and shares take in part of that weight."]}, "run_times": {"this_property": ["Our DFT code, r²SCAN+rVV10 single point with density of states (16 atoms, 108 k-points, 845-point k-mesh for the density of states): 3.8 min on 16 vCPUs (Intel Xeon)."]}}